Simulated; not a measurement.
{"formula": "Ga2O3", "space_group": "C2/m", "property": "point defect", "of": {"defect": "interstitial Si"}, "method": {"name": "HSE06 supercell at one k-point, with the atoms relaxed from where r²SCAN left them after a search in PBEsol, and corrected for its size, with r²SCAN's changes of energy in a larger supercell of 160 atoms", "program": "VASP 6.6.1, with our DFT code for the band gap and the permittivities, and pydefect 0.10.1 for the correction", "known_error": "This sort of defect wasn't checked systematically, but donors' levels deeper than 0.1 eV were 0.3 eV from measured ones on average, and anion vacancies' 0.5 eV; those tests had no larger supercell and no relaxation in the hybrid. This method failed a later check on impurities of many sorts, though it would have passed without the cases in Ge. It missed 11 of 52 measured levels, and we allowed at most a fifth. With each missed one put at a band edge, it was off by 17% of the gap on average, and a guess of mid-gap by 24%. That leaves out 54 more, which it hadn't settled or hadn't been run for. Of the 33 in hosts other than Ge it missed 2, and was off by 9%, against that guess's 24%."}, "notes": ["Charges from +4 to 0 were calculated, in a supercell of 80 atoms whose images lie 9.5 Å apart. There, at one mean-value k-point, away from Γ, VASP relaxed 43 defect structures with PBEsol, and then, with r²SCAN, the best at each charge that the defect held. A relaxation stops, often at its first step in the second functional, once it is predicted to gain under 4 meV more in the first or 8 meV in the second, and that gain is counted. One that runs out of steps may have up to 50 meV left. The size correction (after Kumagai and Oba) uses a static permittivity of 10.0 to 12.4 by axis.", "Each charge's spin was chosen at a k-point that splits degenerate levels, and in PBEsol unless another came close there, so a higher one may be the true one. Only its likeliest places were calculated, so a lower one may have been missed. Only the nearest neighbours are listed, so longer bonds may be left out.", "The remaining notes are on the crystal's structure and ground state.", "The gap in r²SCAN is typically 20 to 30% too narrow, by our tests."], "caution": "Some of these results are doubtful; see the notes after them.", "structure": {"cell": {"a": 12.255, "b": 3.039, "c": 5.808, "beta": 103.81}, "sites": [["Ga", "4i", 0.0905, 0, 0.2948], ["Ga", "4i", 0.3413, 0, 0.1855], ["O", "4i", 0.1642, 0, 0.6092], ["O", "4i", 0.1733, 0, 0.0635], ["O", "4i", 0.4963, 0, 0.7562]], "relaxed_in": "r²SCAN", "starting_structure": "a measured one from the Crystallography Open Database"}, "values": {"host_band_gap_eV": 4.21, "stable_charges": null, "transition_levels": [{"charges": "+4/+3", "above_valence_band_eV": null, "below_conduction_band_eV": null}, {"charges": "+3/+2", "above_valence_band_eV": null, "below_conduction_band_eV": null}, {"charges": "+2/0", "above_valence_band_eV": null, "below_conduction_band_eV": null}]}, "ground_state": {"method": "r²SCAN", "program": "our DFT code", "energy_above_hull_meV_per_atom": 0, "magnetic_order": "none"}, "notes_on_the_results": {"notes": ["VASP then relaxed the perfect cell and five of the defect's structures in HSE06, on the same lattice. The perfect cell's atoms moved by up to 0.01 Å, which gained 0.03 eV, and the defect's structures were given the same moves beforehand. The valence-band top is the perfect cell's highest level, moved by r²SCAN's step from its k-point to the true top. The gap of 4.21 eV is HSE06's by our DFT code on r²SCAN's structure, plus the 0.03 eV by which relaxing widened it at the cell's k-point.", "The study in r²SCAN has these doubts. The closed shell at a charge of +2 came out unstable beside a stable open one, from whose structure it wasn't started. So a lower form or spin of it may have been missed, and its energy and levels aren't settled. The hybrid started only from its structures, so a level beside a charge of +2 isn't settled here either.", "A carrier is widely spread in the hybrid. In so small a cell its exchange with itself and the size correction then make its level too deep, so that isn't settled.", "With r²SCAN, VASP also relaxed the states that are stable or nearly so in a larger supercell, of 160 atoms whose images lie 12.2 Å apart, and corrected them likewise. That changed their energies by +0.26 eV at +4, +0.15 eV at +3, +0.11 eV at +2, −0.13 eV at +1 and −0.01 eV at 0. HSE06 wasn't run in that cell, and its energies at those charges are given the same changes. A still larger cell might move a level by up to as much again, either way.", "As the Fermi level rises through the gap, the defect's charge seems to go from +4 to +3, then +2, then 0. (+4/+3) isn't settled, and came out 3.64 eV above the valence-band top and 0.57 eV below the conduction-band bottom. (+3/+2) isn't settled, and came out 3.93 eV above the valence-band top and 0.27 eV below the conduction-band bottom. (+2/0) isn't settled, and came out 4.02 eV above the valence-band top and 0.19 eV below the conduction-band bottom. It takes more than one electron at once, but there the charge +1 lies 0.07 eV higher by a hydrogen-like estimate, so near that a negative U isn't shown. No negative state was found to be stable in the gap.", "Counting from the valence-band top, the study from r²SCAN's energies, in HSE06's gap of 4.18 eV on r²SCAN's structure, has (+4/+3) at 3.80 eV; (+3/0) at 3.82 eV. Not all of that study's levels are settled.", "At a charge of +2, it has 6 O at 1.76 to 1.84 Å, and 2 Ga atoms have moved 1.4 to 1.5 Å away from it. At a charge of +3, with one unpaired electron, it has 6 O at 1.76 to 1.84 Å, and 2 Ga atoms have moved 1.4 Å away from it. At a charge of 0, it has 3 O at 1.72 to 1.99 Å. At a charge of +4, it has 6 O at 1.77 to 1.83 Å, and 2 Ga atoms have moved 1.4 Å away from it.", "The defect's own relaxation in HSE06 gained 0.07 eV at +4, 0.15 eV at +3, 0.16 eV at +2, 0.04 eV at +1 and 0.03 eV at 0. At a charge of +3 and +2 a carrier has a wide orbital, which in so small a cell gains up to 0.16 eV too much by exchange with itself, so it may be bound that much less.", "The following capture's numbers are only for information, and aren't settled, since its level isn't. At a charge of +3 the defect can capture a hole from the valence-band top, which frees 3.64 eV. The atoms then move, by 0.8 amu^½ Å in mass-weighted distance, and give 0.27 eV to phonons, so the emission peaks at 3.37 eV. Of that relaxation, 0.25 eV is the correction for the cell's size, mostly for the ions' polarisation beyond it. The motion and its forces are only those within the cell. They relax too little within the cell for the phonons' energy to be told from noise, but by a classical estimate the band is 0.28 eV wide at half its height at 300 K. As it came, that energy is 64 meV, for a Huang–Rhys factor of 4.3, which is only for information. The two states' parabolas cross 10.4 eV up, which is the classical barrier to capture without light. Any error in HSE06's gap passes into these energies.", "No run was made at a negative charge, since the search stops where PBEsol shows no level of the defect's own for more electrons, so such a state isn't ruled out.", "HSE06 often makes so wide a gap too narrow, by a few tenths of an eV or, in the widest, by over 2 eV, so levels may lie further from one edge or both than is given, and one just inside the true gap may be missed.", "This defect has settled charges or levels only in r²SCAN, so no other functional confirms them.", "Across a series of dopants between the atoms in this crystal, r²SCAN, HSE06 and DD-RSH-CAM mostly agree on the trend of the levels that all three give as values. Among 9 dopants, 30 pairs of those levels have the same charges and lie at least 5% of the gap apart in some functional, and all three put 28 of these pairs in the same order. That leaves out any level that one of them doesn't settle, on which they may agree less. On whether a dopant can turn positive, negative, both or neither anywhere in the gap, they agree for 9 of the 9 whose stable charges all three give."]}, "run_times": {"this_property": ["Our DFT code, r²SCAN single point (10 atoms, 96 k-points): 14 s on 4 vCPUs (Intel Xeon).", "Our DFT code, HSE06 single point with band energies (10 atoms, 72 k-points, bands at 5 k-points): 32 s on 16 vCPUs (Intel Xeon).", "Our DFT code, r²SCAN single point with band energies (10 atoms, 200 k-points, bands at 4 k-points): 5 s on 4 vCPUs (Intel Xeon).", "Our DFT code, r²SCAN DFPT Γ-point phonons, permittivity and Born charges with their ground state (10 atoms, 96 k-points, further k-points of its own for the field's response): 20 s on 16 vCPUs (Intel Xeon).", "pydefect, finite-size charge corrections, 45 runs: 2 to 4 s each on 4 vCPUs (AMD EPYC), summing to 2.3 min.", "Its runs, timed or not, include those on the perfect crystal, and the semilocal search for the defect's structures."]}}